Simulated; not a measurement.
{"formula": "KMnCl3·2H2O", "space_group": "P-1", "property": "electric field gradients and quadrupole couplings", "method": {"name": "r²SCAN+U (U = 1.7 eV on Mn)", "program": "dft", "known_error": "In our tests on 74 crystals, none a known magnet or with a U, 83 quadrupole couplings lay typically 10% from the measured ones, but small ones can be far off, and in four salts with nearly degenerate d orbitals Fe's Mössbauer splittings were mostly 1.6 to 3 times too large."}, "notes": ["The gradients are for atoms at rest. Vzz is the tensor's principal value of largest size. A coupling is the size of eQVzz/h, for the isotope's tabulated quadrupole moment Q (Stone, IAEA, INDC(NDS)-0833, 2021). A site's number counts its element's sites in the structure's order.", "The gradients are those of the magnetic state, whose order, uneven filling of the orbitals or slight distortion can give a site a gradient or an asymmetry that the structure's symmetry forbids. Where it makes a site's atoms differ, the largest is given. An NQR line leaves out the hyperfine field of that order, which would split it.", "Our tests had no ²H. Where water or a CH₃, NH₃ or NH₄ group turns, a measured coupling is an average, and can be far smaller.", "The remaining notes are on the crystal's structure and ground state.", "In our tests on five chlorides and bromides, the gap in r²SCAN with a U was up to 1.5 eV too narrow.", "r²SCAN+U can choose the wrong magnetic order, or give one to a crystal that really has none."], "caution": "The crystal's structure or ground state is in some doubt; see the notes after the results.", "values": {"sites": {"K": {"Vzz_1e21_V_per_m2": 0.83, "asymmetry": 0.79, "isotope": "39K", "quadrupole_coupling_size_MHz": 1.22, "highest_NQR_line_MHz": 0.668}, "Mn": {"Vzz_1e21_V_per_m2": -1.68, "asymmetry": 0.34, "isotope": "55Mn", "quadrupole_coupling_size_MHz": 13.4, "highest_NQR_line_MHz": 3.93}, "O1": {"Vzz_1e21_V_per_m2": -14.8, "asymmetry": 0.66, "isotope": "17O", "quadrupole_coupling_size_MHz": 9.19, "highest_NQR_line_MHz": 2.57}, "O2": {"Vzz_1e21_V_per_m2": -13.7, "asymmetry": 0.75, "isotope": "17O", "quadrupole_coupling_size_MHz": 8.45, "highest_NQR_line_MHz": 2.33}, "H1": {"Vzz_1e21_V_per_m2": 3.71, "asymmetry": 0.13, "isotope": "2H", "quadrupole_coupling_size_MHz": 0.257, "highest_NQR_line_MHz": 0.201}, "H2": {"Vzz_1e21_V_per_m2": 3.72, "asymmetry": 0.12, "isotope": "2H", "quadrupole_coupling_size_MHz": 0.257, "highest_NQR_line_MHz": 0.201}, "H3": {"Vzz_1e21_V_per_m2": 3.7, "asymmetry": 0.12, "isotope": "2H", "quadrupole_coupling_size_MHz": 0.256, "highest_NQR_line_MHz": 0.2}, "H4": {"Vzz_1e21_V_per_m2": 3.58, "asymmetry": 0.12, "isotope": "2H", "quadrupole_coupling_size_MHz": 0.247, "highest_NQR_line_MHz": 0.193}, "Cl1": {"Vzz_1e21_V_per_m2": 5.77, "asymmetry": 0.17, "Vzz_axis": "towards a neighbouring Mn", "isotope": "35Cl", "quadrupole_coupling_size_MHz": 11.4, "highest_NQR_line_MHz": 5.73}, "Cl2": {"Vzz_1e21_V_per_m2": -4.68, "asymmetry": 0.52, "Vzz_axis": "at 66° to the line to its nearest atom, an H", "isotope": "35Cl", "quadrupole_coupling_size_MHz": 9.24, "highest_NQR_line_MHz": 4.83}, "Cl3": {"Vzz_1e21_V_per_m2": 4.32, "asymmetry": 0.57, "Vzz_axis": "at 33° to the line to its nearest atom, an H", "isotope": "35Cl", "quadrupole_coupling_size_MHz": 8.53, "highest_NQR_line_MHz": 4.49}}}, "structure": {"cell": {"a": 6.412, "b": 6.916, "c": 9.269, "alpha": 69.12, "beta": 88.93, "gamma": 67.57}, "sites": [["K", "2i", 0.0824, 0.1414, 0.1967], ["Mn", "2i", 0.3792, 0.4673, 0.3248], ["O", "2i", 0.267, 0.2149, 0.4808], ["O", "2i", 0.4691, 0.7384, 0.166], ["H", "2i", 0.1056, 0.2653, 0.4927], ["H", "2i", 0.3452, 0.0938, 0.5805], ["H", "2i", 0.3753, 0.2775, 0.8131], ["H", "2i", 0.4537, 0.7529, 0.0573], ["Cl", "2i", 0.0027, 0.3442, 0.8341], ["Cl", "2i", 0.243, 0.7037, 0.4978], ["Cl", "2i", 0.4404, 0.7993, 0.812]], "relaxed_in": "r²SCAN+U (U = 1.7 eV on Mn)", "starting_structure": "a measured one from the Crystallography Open Database"}, "ground_state": {"method": "r²SCAN+U", "program": "dft", "energy_above_hull_meV_per_atom": 0, "magnetic_order": "ferromagnetic", "kind_of_order_is_decided_in_this_method": false}, "notes_on_the_results": {"notes": ["By Löwdin's projections, Cl1's p orbital along the axis of Vzz holds 1.85 electrons, and the two across it 1.94 each on average; Cl2's p orbital along the axis of Vzz holds 1.94 electrons, and the two across it 1.87 each on average; Cl3's p orbital along the axis of Vzz holds 1.85 electrons, and the two across it 1.92 each on average. These counts move charge from anions to cations, so they compare only between sites with like neighbours, and to about 0.03 electron. In our tests an imbalance of under 0.2 electron followed the gradient poorly.", "The remaining notes are on the crystal's structure and ground state.", "The magnetic order is undecided, since the lowest states are too close to rank with confidence.", "The gap depends on the order: in r²SCAN+U and on the same k-points, another state, with opposed spins and no net moment, has a gap that is 0.22 eV wider."]}, "run_times": {"this_property": ["r²SCAN+U single point with electric field gradients (22 atoms, 144 k-points, spin-polarised): 37 s on 16 vCPUs (AMD EPYC).", "r²SCAN+U single point (22 atoms, 144 k-points, spin-polarised): 66 s on 16 vCPUs (AMD EPYC).", "Together these used 27 vCPU-minutes."]}}